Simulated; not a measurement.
{"formula": "Sr3Pd4Al4", "space_group": "Immm", "property": "relaxed structure and formation energy", "method": {"name": "r²SCAN", "program": "dft", "known_error": "On alloys and other crystals with few anions or none in our tests, it missed measured formation enthalpies by 0.05 eV per atom and volumes by 1.5% on average. Its competing phases and elements may have used any of our builds. Put on one zero, their energies agreed within 0.13 meV per atom in nine of ten, but about one magnetic run in fifty ended in another state."}, "notes": ["A learned potential took the relaxation's first steps, and DFT finished it. No distortion of lower symmetry was looked for, except any that an order of spins or orbitals brings, so the crystal may be unstable against one.", "The hull is built from a list of measured and predicted phases of these elements, in the same method. Most of those were relaxed by a learned potential and then loosely by DFT, which in a few left the potential's cell as it was.", "In our tests the cohesive energies of 22 transition metals missed by 0.4 eV per atom on average, and a compound carries its elements' errors in proportion.", "The states at the Fermi level are averaged over about 0.1 eV.", "A label such as Sr1 counts that element's sites, in the structure's order.", "The formation energy is relative to fcc Sr (ferromagnetic in r²SCAN, unlike the real metal; the moments lower that metal by about 8 meV per Sr atom), fcc Pd (ferromagnetic in r²SCAN, unlike the real metal; the moments lower that metal by about 10 meV per Pd atom) and fcc Al.", "Our list of phases has no other structure of this formula, so none was compared."], "values": {"formation_energy_eV_per_atom": -0.676, "energy_above_hull_meV_per_atom": 52, "cohesive_energy_eV_per_atom": 3.96, "band_gap_eV": 0.0, "states_at_fermi_level_per_eV_per_atom": 0.37, "unenhanced_sommerfeld_coefficient_mJ_per_K2_per_mol_of_atoms": 0.88, "density_g_per_cm3": 5.72, "volume_Å3_per_atom": 21.03, "magnetic_order": "none", "dimensions_of_bonding": 3, "is_polar": false, "nearest_neighbours_Å": {"Pd–Al": 2.64, "Sr–Pd": 3.05}, "neighbours": {"Sr1": "6 Pd (4 at 3.05 and 2 at 3.14 Å) [octahedron]", "Sr2": "6 Pd (4 at 3.15 and 2 at 3.21 Å), 6 Al (2 at 3.24 and 4 at 3.29 Å) and 1 Sr at 3.36 Å", "Pd1": "2 Al at 2.70 Å (149° apart), 6 Sr (2 at 3.05 and 4 at 3.15 Å) and 1 Pd at 3.13 Å", "Pd2": "6 Al (4 at 2.64 and 2 at 2.72 Å) and 3 Sr (1 at 3.14 and 2 at 3.21 Å)", "Al": "4 Pd (2 at 2.64, 1 at 2.70 and 1 at 2.72 Å), 3 Al (1 at 2.84 and 2 at 3.07 Å) and 3 Sr (1 at 3.24 and 2 at 3.29 Å)"}, "lowest_mixture_of_other_formulas": [{"formula": "Sr2Pd4Al5", "space_group": "Pnma", "share_of_atoms": 0.5, "formation_energy_eV_per_atom": -0.77, "structure_is_from": "the Materials Project"}, {"formula": "Sr2Pd2Al", "space_group": "C2/c", "share_of_atoms": 0.379, "formation_energy_eV_per_atom": -0.692, "structure_is_by_analogy": true}, {"formula": "SrPdAl2", "space_group": "Cmcm", "share_of_atoms": 0.121, "formation_energy_eV_per_atom": -0.665, "structure_is_by_analogy": true}], "energy_above_that_mixture_meV_per_atom": 52}, "structure": {"cell": {"a": 4.323, "b": 7.436, "c": 14.39}, "sites": [["Sr", "2a", 0, 0, 0], ["Sr", "4j", 0.5, 0, 0.3832], ["Pd", "4h", 0, 0.2104, 0.5], ["Pd", "4i", 0, 0, 0.2184], ["Al", "8l", 0, 0.3089, 0.3193]], "relaxed_in": "r²SCAN", "before_relaxation": {"source": "a calculated one from the Alexandria database", "space_group": "Immm", "cell": {"a": 4.366, "b": 7.463, "c": 14.45}, "sites": [["Sr", "2a", 0, 0, 0], ["Sr", "4j", 0.5, 0, 0.3813], ["Pd", "4h", 0, 0.2073, 0.5], ["Pd", "4i", 0, 0, 0.2185], ["Al", "8l", 0, 0.3088, 0.3209]]}}, "notes_on_the_results": {"notes": ["The Sr₂Pd₂Al in the mixture lies 5 meV per atom below a measured form, which is in space group Fdd2 (COD 1561386).", "No lower state came from starting with parallel spins."]}, "run_times": {"relaxation_and_ground_state": ["The learned potential PET-MAD, first guess at the structure, which DFT may not use (11 atoms): 12 s on 4 vCPUs (AMD EPYC).", "r²SCAN single point, 4 runs (11 atoms): from 9 s (135 k-points, light settings) to 15 s (135 k-points, spin-polarised, light settings) on 4 vCPUs (AMD EPYC), summing to 54 s.", "r²SCAN single point (11 atoms, 432 k-points): 10 s on 16 vCPUs (AMD EPYC).", "r²SCAN relaxation, 2 runs (11 atoms): 12 s (192 k-points, 5 steps) and 17 s (432 k-points, 4 steps) on 16 vCPUs (AMD EPYC).", "r²SCAN single point with band energies (11 atoms, 192 k-points, bands at 171 k-points): 11 s on 16 vCPUs (AMD EPYC).", "Together these used 18 vCPU-minutes."]}}